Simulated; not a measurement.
{"formula": "BaPt(PO4)2", "space_group": "C2/m", "property": "dielectric response", "method": {"name": "r²SCAN perturbation theory, at 0 K", "program": "dft", "known_error": "In our tests against measurements, in r²SCAN, electronic permittivities under 5, in transition metals' compounds, were typically 10% off (4 crystals), and static ones under 20 were 4% off (85, mostly measured at room temperature)."}, "notes": ["The indices and the reflectance, at normal incidence, hold well below the gap and above the vibrations, and the polarisability is by Clausius and Mossotti's relation. A single permittivity is a mean over directions, and the single index and the reflectance follow from the mean electronic permittivity. The principal indices are listed lowest first, and the birefringence is their spread.", "Tensors have x along a and y in the plane of a and b, and a Born tensor is that of the atom at its site's listed position, with a row for each direction of the field. An element's sites are numbered in the structure's order.", "The listed frequencies are harmonic, at Γ and transverse, with each degenerate set given once. Stability away from Γ wasn't calculated.", "The values leave out spin–orbit coupling.", "The remaining notes are on the crystal's structure and ground state.", "In our tests on compounds of Rh, Ir, Pd, Pt or Au with oxygen or a halogen, the gap in r²SCAN was typically 30 to 50% narrower than HSE06's, which may itself be too wide."], "values": {"static_permittivity": 8.85, "electronic_permittivity": 3.53, "ionic_permittivity": 5.32, "refractive_index": 1.88, "principal_refractive_indices": [1.815, 1.895, 1.926], "birefringence": 0.111, "reflectance_below_the_gap": 0.093, "electronic_polarisability_Å3_per_formula_unit": 17.7, "static_permittivity_tensor": [[8.59, 0, 0.06], [0, 11.4, 0], [0.06, 0, 6.53]], "electronic_permittivity_tensor": [[3.5, 0, -0.14], [0, 3.71, 0], [-0.14, 0, 3.39]], "born_charges_e": [{"site": "Ba", "mean": 2.87, "tensor": [[2.44, 0, -0.15], [0, 2.37, 0], [-0.39, 0, 3.8]]}, {"site": "Pt", "mean": 3.22, "tensor": [[3.62, 0, -0.04], [0, 3.5, 0], [0.18, 0, 2.55]]}, {"site": "P", "mean": 4.06, "tensor": [[4.04, 0, 1.41], [0, 5.02, 0], [-0.75, 0, 3.12]]}, {"site": "O1", "mean": -1.59, "tensor": [[-2.7, 0, -1.68], [0, -0.82, 0], [-0.54, 0, -1.24]]}, {"site": "O2", "mean": -1.87, "tensor": [[-1.73, 0, 0.27], [0, -1.61, 0], [0.72, 0, -2.26]]}, {"site": "O3", "mean": -1.83, "tensor": [[-1.32, -0.93, 0.05], [-1.02, -2.76, 0.51], [0.34, 0.57, -1.39]]}], "infrared_active_frequencies_cm-1": [66, 69, 146, 164, 195, 226, 297, 304, 391, 456, 480, 540, 575, 678, 894, 935, 1011, 1102], "permittivity_that_each_adds": [0.79, 1.48, 0.72, 0.06, 0.39, 0.01, 0.44, 0.18, 0.01, 0.05, 0.11, 0.07, 0.03, 0.08, 0.45, 0.16, 0.17, 0.14], "other_optical_frequencies_cm-1": [99, 167, 225, 227, 313, 370, 420, 490, 529, 549, 659, 971, 978, 1062, 1195], "highest_polar_longitudinal_frequency_cm-1": 1178}, "structure": {"cell": {"a": 8, "b": 5.206, "c": 7.832, "beta": 95.35}, "sites": [["Ba", "2a", 0, 0, 0], ["Pt", "2c", 0, 0, 0.5], ["P", "4i", 0.3742, 0, 0.6984], ["O", "4i", 0.2476, 0, 0.5405], ["O", "4i", 0.3147, 0, 0.8761], ["O", "8j", 0.0109, 0.2572, 0.311]], "relaxed_in": "r²SCAN", "starting_structure": "a calculated one, made by putting other elements into a structure from the Materials Project or the Crystallography Open Database and relaxing it with the learned potential PET-OMat"}, "ground_state": {"method": "r²SCAN", "program": "dft", "energy_above_hull_meV_per_atom": 0, "magnetic_order": "none"}, "notes_on_the_results": {"notes": ["Of the 5.32 that the ions add to the mean permittivity, 1.48 comes from the vibration at 69 cm⁻¹ (kinetic energy 70% Ba, 14% Pt and 13% O), 0.79 from that at 66 cm⁻¹ (73% Ba and 17% Pt) and 0.72 from that at 146 cm⁻¹ (73% Ba, 13% Pt and 10% O). The polar vibrations' mean frequency, weighted by what each adds and taken over inverse squares, is 99 cm⁻¹.", "The lowest optical vibration's kinetic energy is 73% Ba and 17% Pt, and the highest one's 58% O and 42% P.", "The structure's symmetry forbids piezoelectricity."]}, "run_times": {"this_property": ["r²SCAN DFPT Γ-point phonons, permittivity and Born charges with their ground state (12 atoms, 96 k-points, further k-points of its own for the field's response): 28 s on 16 vCPUs (AMD EPYC)."]}}